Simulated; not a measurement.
{"formula": "TeSe2O6", "space_group": "P2_1/c", "property": "infrared spectrum", "method": {"name": "r²SCAN, from the harmonic vibrations at Γ and the Born charges", "program": "dft", "known_error": "In our tests of r²SCAN on 200 measured infrared and Raman lines of 41 crystals, half of the frequencies were within 1.6% and nine in ten within 7%, soft ones worst, but no intensity was compared with a measurement."}, "notes": ["By symmetry, the optical modes are 12Ag + 12Bg, seen in Raman spectra alone; and 14Au + 13Bu, seen in infrared spectra alone.", "Only a few kinds of bond are examined in naming a mode's motion, so it may also stretch others.", "The lines are at their harmonic, transverse frequencies, and a negative one is imaginary. Stability away from Γ wasn't calculated. Intensities are areas, averaged over directions and for a mole of the formula as it's written. A relative one has the largest as 100, and is null where symmetry forbids the line. Brackets give the direction of the field that is absorbed. Only the main shares of the kinetic energy are given.", "The values leave out spin–orbit coupling.", "The remaining notes are on the crystal's structure and ground state.", "The gap in r²SCAN is typically 20 to 30% too narrow, by our tests.", "With spin–orbit coupling a gap in r²SCAN is usually too narrow, so it needn't be nearer the real one than the gap without."], "caution": "Some of these results are doubtful; see the notes after them.", "structure": {"cell": {"a": 4.93, "b": 8.901, "c": 7.157, "beta": 109.36}, "sites": [["Te", "2a", 0, 0, 0], ["Se", "4e", 0.3584, 0.1459, 0.6765], ["O", "4e", 0.0958, 0.0486, 0.7306], ["O", "4e", 0.2504, 0.1723, 0.1893], ["O", "4e", 0.37, 0.6478, 0.5986]], "relaxed_in": "r²SCAN", "starting_structure": "a calculated one from the Open Quantum Materials Database"}, "values": {"infrared_active_lines": 27, "strongest_line_cm-1": null, "as_calculated_for_the_unstable_structure": {"strongest_line_cm-1": null, "its_intensity_km_per_mol": null, "total_intensity_km_per_mol": 14342, "highest_polar_longitudinal_frequency_cm-1": 809, "lines": [{"frequency_cm-1": -168, "symmetry": "Au (∥ b)", "relative_intensity": 89, "raman_active": false, "kinetic_energy": "O 81%", "motion": "stretches Te–O"}, {"frequency_cm-1": -167, "symmetry": "Bu (⊥ b)", "relative_intensity": 100, "raman_active": false, "kinetic_energy": "O 77%", "motion": "stretches Te–O"}, {"frequency_cm-1": -129, "symmetry": "Au (∥ b)", "relative_intensity": 5, "raman_active": false, "kinetic_energy": "O 64%, Te 23%"}, {"frequency_cm-1": -82, "symmetry": "Bu (⊥ b)", "relative_intensity": 34, "raman_active": false, "kinetic_energy": "O 64%, Te 24%", "motion": "turns SeO₃ groups"}, {"frequency_cm-1": 19, "symmetry": "Bg", "relative_intensity": null, "raman_active": true, "kinetic_energy": "O 96%", "motion": "turns SeO₃ groups"}, {"frequency_cm-1": 31, "symmetry": "Au (∥ b)", "relative_intensity": 1, "raman_active": false, "kinetic_energy": "O 42%, Te 34%, Se 24%"}, {"frequency_cm-1": 40, "symmetry": "Ag", "relative_intensity": null, "raman_active": true, "kinetic_energy": "Se 62%, O 38%", "motion": "shifts SeO₃ groups"}, {"frequency_cm-1": 66, "symmetry": "Au (∥ b)", "relative_intensity": 5, "raman_active": false, "kinetic_energy": "Se 49%, O 36%"}, {"frequency_cm-1": 85, "symmetry": "Bu (⊥ b)", "relative_intensity": 3, "raman_active": false, "kinetic_energy": "O 48%, Se 32%, Te 20%"}, {"frequency_cm-1": 87, "symmetry": "Ag", "relative_intensity": null, "raman_active": true, "kinetic_energy": "O 70%, Se 30%"}, {"frequency_cm-1": 105, "symmetry": "Bg", "relative_intensity": null, "raman_active": true, "kinetic_energy": "Se 52%, O 48%", "motion": "shifts SeO₃ groups"}, {"frequency_cm-1": 108, "symmetry": "Bg", "relative_intensity": null, "raman_active": true, "kinetic_energy": "Se 68%, O 32%", "motion": "shifts SeO₃ groups"}, {"frequency_cm-1": 111, "symmetry": "Bu (⊥ b)", "relative_intensity": 2, "raman_active": false, "kinetic_energy": "O 65%, Se 19%, Te 16%", "motion": "turns SeO₃ groups"}, {"frequency_cm-1": 118, "symmetry": "Au (∥ b)", "relative_intensity": 4, "raman_active": false, "kinetic_energy": "O 44%, Se 36%, Te 21%"}, {"frequency_cm-1": 126, "symmetry": "Bu (⊥ b)", "relative_intensity": 32, "raman_active": false, "kinetic_energy": "O 49%, Te 42%"}, {"frequency_cm-1": 129, "symmetry": "Ag", "relative_intensity": null, "raman_active": true, "kinetic_energy": "O 79%, Se 21%", "motion": "turns SeO₃ groups"}, {"frequency_cm-1": 131, "symmetry": "Au (∥ b)", "relative_intensity": 0, "raman_active": false, "kinetic_energy": "O 54%, Te 42%"}, {"frequency_cm-1": 135, "symmetry": "Bg", "relative_intensity": null, "raman_active": true, "kinetic_energy": "Se 55%, O 45%", "motion": "shifts SeO₃ groups"}, {"frequency_cm-1": 142, "symmetry": "Ag", "relative_intensity": null, "raman_active": true, "kinetic_energy": "Se 64%, O 36%", "motion": "shifts SeO₃ groups"}, {"frequency_cm-1": 153, "symmetry": "Au (∥ b)", "relative_intensity": 18, "raman_active": false, "kinetic_energy": "O 51%, Te 44%"}, {"frequency_cm-1": 158, "symmetry": "Bu (⊥ b)", "relative_intensity": 2, "raman_active": false, "kinetic_energy": "O 39%, Te 35%, Se 26%"}, {"frequency_cm-1": 206, "symmetry": "Bu (⊥ b)", "relative_intensity": 11, "raman_active": false, "kinetic_energy": "Te 62%, O 34%"}, {"frequency_cm-1": 223, "symmetry": "Au (∥ b)", "relative_intensity": 0, "raman_active": false, "kinetic_energy": "Te 62%, O 25%"}, {"frequency_cm-1": 231, "symmetry": "Bg", "relative_intensity": null, "raman_active": true, "kinetic_energy": "O 87%", "motion": "turns SeO₃ groups"}, {"frequency_cm-1": 238, "symmetry": "Ag", "relative_intensity": null, "raman_active": true, "kinetic_energy": "O 82%, Se 18%", "motion": "turns SeO₃ groups"}, {"frequency_cm-1": 266, "symmetry": "Ag", "relative_intensity": null, "raman_active": true, "kinetic_energy": "O 77%, Se 23%", "motion": "turns SeO₃ groups"}, {"frequency_cm-1": 298, "symmetry": "Bg", "relative_intensity": null, "raman_active": true, "kinetic_energy": "O 72%, Se 28%"}, {"frequency_cm-1": 311, "symmetry": "Bu (⊥ b)", "relative_intensity": 0, "raman_active": false, "kinetic_energy": "O 89%", "motion": "bends SeO₃ groups"}, {"frequency_cm-1": 317, "symmetry": "Au (∥ b)", "relative_intensity": 0, "raman_active": false, "kinetic_energy": "O 93%", "motion": "bends SeO₃ groups"}, {"frequency_cm-1": 329, "symmetry": "Ag", "relative_intensity": null, "raman_active": true, "kinetic_energy": "O 83%, Se 17%", "motion": "bends SeO₃ groups"}, {"frequency_cm-1": 334, "symmetry": "Bg", "relative_intensity": null, "raman_active": true, "kinetic_energy": "O 82%, Se 18%", "motion": "bends SeO₃ groups"}, {"frequency_cm-1": 335, "symmetry": "Au (∥ b)", "relative_intensity": 1, "raman_active": false, "kinetic_energy": "O 80%", "motion": "bends SeO₃ groups"}, {"frequency_cm-1": 340, "symmetry": "Bu (⊥ b)", "relative_intensity": 10, "raman_active": false, "kinetic_energy": "O 84%", "motion": "bends SeO₃ groups"}, {"frequency_cm-1": 360, "symmetry": "Bg", "relative_intensity": null, "raman_active": true, "kinetic_energy": "O 96%", "motion": "bends SeO₃ groups"}, {"frequency_cm-1": 366, "symmetry": "Ag", "relative_intensity": null, "raman_active": true, "kinetic_energy": "O 94%", "motion": "bends SeO₃ groups"}, {"frequency_cm-1": 425, "symmetry": "Bu (⊥ b)", "relative_intensity": 21, "raman_active": false, "kinetic_energy": "O 71%, Se 22%", "motion": "bends SeO₃ groups"}, {"frequency_cm-1": 430, "symmetry": "Ag", "relative_intensity": null, "raman_active": true, "kinetic_energy": "O 80%, Se 20%", "motion": "bends SeO₃ groups"}, {"frequency_cm-1": 431, "symmetry": "Au (∥ b)", "relative_intensity": 0, "raman_active": false, "kinetic_energy": "O 75%, Se 21%", "motion": "bends SeO₃ groups"}, {"frequency_cm-1": 453, "symmetry": "Bg", "relative_intensity": null, "raman_active": true, "kinetic_energy": "O 83%, Se 17%", "motion": "bends SeO₃ groups"}, {"frequency_cm-1": 545, "symmetry": "Au (∥ b)", "relative_intensity": 98, "raman_active": false, "kinetic_energy": "O 68%, Se 27%", "motion": "stretches Se–O antisymmetrically"}, {"frequency_cm-1": 559, "symmetry": "Bu (⊥ b)", "relative_intensity": 87, "raman_active": false, "kinetic_energy": "O 71%, Se 25%", "motion": "stretches Se–O antisymmetrically"}, {"frequency_cm-1": 578, "symmetry": "Au (∥ b)", "relative_intensity": 25, "raman_active": false, "kinetic_energy": "O 72%, Se 25%", "motion": "stretches Se–O antisymmetrically"}, {"frequency_cm-1": 592, "symmetry": "Bu (⊥ b)", "relative_intensity": 51, "raman_active": false, "kinetic_energy": "O 70%, Se 26%", "motion": "stretches Se–O antisymmetrically"}, {"frequency_cm-1": 658, "symmetry": "Ag", "relative_intensity": null, "raman_active": true, "kinetic_energy": "O 85%", "motion": "stretches Se–O antisymmetrically"}, {"frequency_cm-1": 668, "symmetry": "Bg", "relative_intensity": null, "raman_active": true, "kinetic_energy": "O 82%, Se 18%", "motion": "stretches Se–O antisymmetrically"}, {"frequency_cm-1": 669, "symmetry": "Ag", "relative_intensity": null, "raman_active": true, "kinetic_energy": "O 82%, Se 18%", "motion": "stretches Se–O antisymmetrically"}, {"frequency_cm-1": 770, "symmetry": "Au (∥ b)", "relative_intensity": 0, "raman_active": false, "kinetic_energy": "O 90%", "motion": "stretches Se–O symmetrically"}, {"frequency_cm-1": 781, "symmetry": "Bu (⊥ b)", "relative_intensity": 11, "raman_active": false, "kinetic_energy": "O 91%", "motion": "stretches Se–O symmetrically"}, {"frequency_cm-1": 796, "symmetry": "Bg", "relative_intensity": null, "raman_active": true, "kinetic_energy": "O 88%", "motion": "stretches Se–O"}, {"frequency_cm-1": 809, "symmetry": "Bg", "relative_intensity": null, "raman_active": true, "kinetic_energy": "O 89%", "motion": "stretches Se–O"}, {"frequency_cm-1": 819, "symmetry": "Ag", "relative_intensity": null, "raman_active": true, "kinetic_energy": "O 92%", "motion": "stretches Se–O symmetrically"}]}}, "ground_state": {"method": "r²SCAN", "program": "dft", "energy_above_hull_meV_per_atom": 72, "magnetic_order": "none"}, "notes_on_the_results": {"notes": ["The mode at 167i cm⁻¹ would give the strongest line if its frequency were real. The second strongest line, at 545 cm⁻¹, is 98% as strong as the strongest, so a small error could make them change places. No line or strength counts as a value, since the structure is unstable.", "The Born charges, as means over directions and each element's atoms, are 7.12 for Te, 3.35 for Se and −2.30 for O. A line's dipole needn't follow from the mean Born charges, since their principal values run from 1.29 to 4.81 for Se and from −6.21 to −0.50 for O.", "An imaginary frequency means that in r²SCAN the crystal would distort along that vibration. Moving the atoms along the vibration at 168i cm⁻¹ would lower the space group to P2_1."]}, "run_times": {"this_property": ["r²SCAN DFPT Γ-point phonons, permittivity and Born charges with their ground state (18 atoms, 48 k-points, further k-points of its own for the field's response): 1.7 min on 16 vCPUs (AMD EPYC)."]}}